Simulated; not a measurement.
{"formula": "ZrRuIrIn", "space_group": "F-43m", "property": "relaxed structure and formation energy", "method": {"name": "r²SCAN", "program": "dft", "known_error": "On alloys and other crystals with few anions or none in our tests, it missed measured formation enthalpies by 0.05 eV per atom and volumes by 1.5% on average. Its competing phases and elements may have used one too. Put on one zero, their energies agreed within 0.13 meV per atom in nine of ten, but about one magnetic run in fifty ended in another state."}, "notes": ["A learned potential took the relaxation's first steps, and DFT finished it. No distortion of lower symmetry was looked for, except any that an order of spins or orbitals brings, so the crystal may be unstable against one.", "The values with spin–orbit coupling rest on a further run, with no atom moved. All the others leave it out.", "The hull is built from a list of measured and predicted phases of these elements, in the same method. Most of those were relaxed by a learned potential and then loosely by DFT, which in a few left the potential's cell as it was.", "In our tests the cohesive energies of 22 transition metals missed by 0.4 eV per atom on average, and a compound carries its elements' errors in proportion.", "The states at the Fermi level are averaged over about 0.1 eV.", "Our list of phases has no other structure of this formula, so none was compared."], "values": {"formation_energy_eV_per_atom": -0.664, "energy_above_hull_meV_per_atom": 0, "cohesive_energy_eV_per_atom": 6.04, "band_gap_eV": 0.0, "states_at_fermi_level_per_eV_per_atom": 0.07, "unenhanced_sommerfeld_coefficient_mJ_per_K2_per_mol_of_atoms": 0.17, "density_g_per_cm3": 12.27, "volume_Å3_per_atom": 16.89, "magnetic_order": "none", "formation_energy_with_spin_orbit_eV_per_atom": -0.655, "band_gap_with_spin_orbit_eV": 0.0, "states_at_fermi_level_with_spin_orbit_per_eV_per_atom": 0.08, "dimensions_of_bonding": 3, "is_polar": false, "nearest_neighbours_Å": {"Ru–In": 2.8, "Zr–Ir": 2.8, "Zr–Ru": 2.8}, "neighbours": {"Zr": "4 Ir at 2.80 Å, 4 Ru at 2.80 Å and 6 In at 3.23 Å", "Ru": "4 Zr at 2.80 Å, 4 In at 2.80 Å and 6 Ir at 3.23 Å", "Ir": "4 Zr at 2.80 Å, 4 In at 2.80 Å and 6 Ru at 3.23 Å", "In": "4 Ru at 2.80 Å, 4 Ir at 2.80 Å and 6 Zr at 3.23 Å"}, "lowest_mixture_of_other_formulas": [{"formula": "Zr3Ru4In", "space_group": "R-3m", "share_of_atoms": 0.4, "formation_energy_eV_per_atom": -0.633, "structure_is_from": "Alexandria"}, {"formula": "RuIn3", "space_group": "P4_2/mnm", "share_of_atoms": 0.2, "formation_energy_eV_per_atom": -0.243, "structure_is_from": "the Materials Project"}, {"formula": "ZrIr3", "space_group": "Pm-3m", "share_of_atoms": 0.2, "formation_energy_eV_per_atom": -0.802, "structure_is_from": "the Materials Project"}, {"formula": "Ir2ZrIn", "space_group": "I4/mmm", "share_of_atoms": 0.2, "formation_energy_eV_per_atom": -0.729, "structure_is_from": "OQMD"}], "energy_above_that_mixture_meV_per_atom": -56}, "structure": {"cell": {"a": 6.465}, "sites": [["Zr", "4a", 0, 0, 0], ["Ru", "4c", 0.25, 0.25, 0.25], ["Ir", "4d", 0.75, 0.75, 0.75], ["In", "4b", 0.5, 0.5, 0.5]], "relaxed_in": "r²SCAN", "before_relaxation": {"source": "a calculated one from the Open Quantum Materials Database", "space_group": "F-43m", "cell": {"a": 6.513}, "sites": [["Zr", "4a", 0, 0, 0], ["Ru", "4c", 0.25, 0.25, 0.25], ["Ir", "4d", 0.75, 0.75, 0.75], ["In", "4b", 0.5, 0.5, 0.5]]}}, "notes_on_the_results": {"notes": ["The formation energy is relative to ω-Zr (lower in r²SCAN than its usual form), hcp Ru, fcc Ir and tetragonal In.", "The relaxed crystal is itself among the listed phases, one from Alexandria.", "No lower state came from starting with parallel spins.", "It has no gap, as the valence and conduction bands overlap, by at least 0.36 eV.", "With spin–orbit coupling it has no gap, as the valence and conduction bands overlap by at least 0.21 eV. Without it there is none, as they overlap by at least 0.36 eV. The two overlaps come from different k-points, so a change in them needn't all be the coupling's."]}, "run_times": {"relaxation_and_ground_state": ["The learned potential PET-MAD, first guess at the structure, which DFT may not use (4 atoms): 16 s on 4 vCPUs (Intel Xeon).", "r²SCAN single point, 4 runs (4 atoms): from 7 s (8×8×8 k-mesh, light settings) to 17 s (5×5×5 k-mesh, spin-polarised) on 4 vCPUs (AMD EPYC), summing to 43 s.", "r²SCAN relaxation, 2 runs (4 atoms): 8 s (8×8×8 k-mesh, 4 steps) and 20 s (15×15×15 k-mesh, 3 steps) on 4 vCPUs (AMD EPYC).", "r²SCAN single point with band energies, 3 runs (4 atoms, 9×9×9 k-mesh): from 6 s (bands at 5 k-points) to 15 s (bands at 332 k-points) on 4 vCPUs (AMD EPYC), summing to 31 s.", "r²SCAN single point with density of states (4 atoms, 13×13×13 k-mesh): 15 s on 4 vCPUs (AMD EPYC).", "r²SCAN+SOC single point with density of states (4 atoms, 13×13×13 k-mesh): 11 s on 16 vCPUs (AMD EPYC).", "r²SCAN+SOC single point with band energies (4 atoms, 13×13×13 k-mesh, bands at 7 k-points): 25 s on 4 vCPUs (AMD EPYC).", "Together these used 13 vCPU-minutes."]}}